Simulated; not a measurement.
{"formula": "Tl2HgPaI6", "space_group": "R3", "property": "effective masses", "method": {"name": "r²SCAN+rVV10 without spin–orbit coupling or phonons, as the bare bands' conductivity masses, averaged over each edge's carriers at 300 K", "program": "The DFT code and BoltzTraP2 26.3.1"}, "notes": ["A carrier's mass is the harmonic mean over directions.", "The distance to the next band is the least at one k-point, among the states within 0.1 eV of the edge.", "A density-of-states mass is that of one band with both spins which would hold as many carriers.", "The moments are held in their order, which a real crystal may have lost at 300 K. Another order, even of nearly the same energy, can halve or double a heavy mass.", "Values are capped at 50 mₑ. A heavier mass is only rough, and the interpolation's noise can make it far too light.", "In reality an actinide's 5f bands are much changed by spin–orbit coupling and by correlation, which are left out, so the figures for any edge that is made of them are only a rough guide.", "Coordinates of k are in the reciprocal axes of the conventional cell.", "The remaining notes are on the crystal's structure and ground state.", "Few compounds of Pa have been made, so a missing competing phase is likelier than usual.", "A partly filled 5f shell has several states in r²SCAN, and a calculation can end in one that is up to 0.1 eV per atom above the lowest, with another gap and another ranking of the magnetic orders.", "r²SCAN puts the filled 5f levels of protactinium too high and the empty ones too low, so the real gap may be much wider than r²SCAN's, as it was by 1.5 to 2 eV in our tests of three dioxides.", "With spin–orbit coupling a gap in r²SCAN+rVV10 is usually too narrow, so it needn't be nearer the real one than the gap without.", "r²SCAN+rVV10 can choose the wrong magnetic order, or give one to a crystal that really has none."], "caution": "Some of these results are doubtful; see the notes after them.", "structure": {"cell": {"a": 8.192, "c": 24.413}, "sites": [["Tl", "3a", 0, 0, 0], ["Tl", "3a", 0, 0, 0.4734], ["Hg", "3a", 0, 0, 0.1415], ["Pa", "3a", 0, 0, 0.6429], ["I", "9b", 0.0093, 0.6263, 0.2385], ["I", "9b", 0.0655, 0.3449, 0.3823]], "relaxed_in": "r²SCAN+rVV10", "starting_structure": "a calculated one from the Alexandria database"}, "values": {"electron_mass_mₑ": 19, "electron_masses_by_direction_mₑ": {"in the ab plane": 20, "along c": 16}, "electron_density_of_states_mass_mₑ": 13, "effective_density_of_conduction_states_at_300_K_per_cm3": 1.2e+21, "conduction_bottom_at": "near k = (0.06, 0.49, 0.63)", "distance_to_the_next_conduction_band_of_its_spin_eV": 0.0, "distance_to_the_conduction_bottom_of_the_other_spin_eV": 0.51, "hole_mass_mₑ": "over 50", "hole_masses_by_direction_mₑ": {"in the ab plane": "over 50", "along c": "over 50"}, "hole_density_of_states_mass_mₑ": 17, "effective_density_of_valence_states_at_300_K_per_cm3": 1.8e+21, "valence_top_at": "zone-boundary point k = (0, 0, 1.5)", "distance_to_the_next_valence_band_of_its_spin_eV": 1.04, "distance_to_the_valence_top_of_the_other_spin_eV": 1.04}, "ground_state": {"method": "r²SCAN+rVV10", "program": "dft", "energy_above_hull_meV_per_atom": 97, "magnetic_order": "ferromagnetic", "kind_of_order_is_decided_in_this_method": false}, "notes_on_the_results": {"notes": ["The valence band comes within 0.02 eV of its top at a point near k = (0.06, 0.49, 0.63) too.", "Holes, whose edge lies at the zone-boundary point k = (0, 0, 1.5): 1600 mₑ in the ab plane and 15000 along c, with a harmonic mean of 2300. Their band comes within 0.02 eV of that edge at a point near k = (0.06, 0.49, 0.63), where the gap counts as direct. Their density-of-states mass, that of one band with both spins which would hold as many carriers as all their valleys do, is 17.0 mₑ. At the edge's own wavevector, the next band of its spin lies 1.15 eV lower. Among the states within 0.1 eV of the edge, that vertical distance falls to about 1.04 eV. The other spin's edge lies about 1.04 eV lower.", "HSE06 puts the conduction bottom at zone-boundary point k = (0.5, 0, 0.5), so the electrons' masses may differ from these.", "HSE06 puts the valence top at Γ, so the holes' masses may differ from these.", "The gap of these bands, 1.12 eV, is well under HSE06's, 3.08, so their edges may be other states than the real ones, or have other shapes.", "The remaining notes are on the crystal's structure and ground state.", "The crystal's relaxation moved far from the starting structure.", "The ground state's moments on protactinium are the spins alone, without the orbital moments that spin–orbit coupling brings. The real moments on protactinium, and their order, may be quite different, or they may vanish.", "The magnetic order is undecided, since the lowest states are too close to rank with confidence. The spins lie 8.2 Å or more apart and hardly couple, so they would be paramagnetic at all but the lowest temperatures."], "on_the_method": {"known_error": "We have no test on magnets or on bands as narrow as its electrons' and holes', whose masses depend strongly on the functional, and whose real carriers often hop as small polarons."}}, "run_times": {"this_property": ["r²SCAN+rVV10 single point with band energies, 5 runs (10 atoms, 128 k-points, spin-polarised): from 19 s (bands at 1 k-point) to 4.5 min (bands at 320 k-points) on 16 vCPUs (Intel Xeon), summing to 10 min.", "BoltzTraP2, band interpolation and Boltzmann transport (10 atoms, 6 bands, 130 irreducible k-points): 3 s on 4 vCPUs (Intel Xeon).", "Together these used 2.7 vCPU-hours."]}}